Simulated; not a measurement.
{"material": "amorphous Hf₃₆La₂₇Al₂₀Lu₁₇ oxynitride with 11% N", "family": "amorphous high-κ oxides", "design": {"base": "Hf", "second": "Lu", "second_percent": 17, "third": "Al", "third_percent": 20, "fourth": "La", "fourth_percent": 27, "nitrogen": 11}, "nominal_atomic_percent": {"Al": 7.71, "Hf": 13.89, "La": 10.41, "Lu": 6.56, "N": 6.76, "O": 54.67}, "method": "The learned potential PET-MAD-S 1.6 cooled 6 melts of about 101 atoms (starting temperature 4300 to 4500 K) at 94 to 98 K/ps, with its pressure corrected to DFT's, to 45% of their starting temperature, and then to 300 K in a few ps. r²SCAN+rVV10 then relaxed each glass's atoms and volume at 0 K. Springs kept the hot anions from pairing. So fast a quench leaves more disorder than a real glass has, and the composition may really crystallise or unmix. VASP then calculated the cells in r²SCAN+rVV10 at one k-point, without spin. A cell counts as relaxed if no force is over 0.15 eV/Å. A learned potential proposes how the ions follow a strain or a field, and directions in which it slides are pinned. That can leave one cell's modulus a fifth too high. The moduli are Voigt's averages, an upper bound. Neighbours are counted within 1.32 times the cation's usual distance to its three nearest anions, and their means are over the cations. The mean bond length averages each kind of bond's median. The formation energy is from the elements' crystals and molecules, whose runs had their own cutoff and k-meshes, with no correction. The electrons' responses are plain r²SCAN's. The spectrum is of independent electrons on a finer mesh, with the empty bands raised by HSE06's shift. Tauc's line is fitted where α is 30,000 to 200,000 per cm, and no gap is given where it ends well below the cells' lowest transitions. The index is at 633 nm, from ε∞ in a finite field, with that spectrum's dispersion.", "check_against_measurements": {"summary": "Against measurements on dense films and bulk glasses of oxides and oxynitrides, this method's mean error, and its root-mean-square error in a change, were: density 1% low and 5% (45 cases); Young's modulus 18% low and 21% (29 cases); index 1% high and 3% (34 cases); dielectric constant κ 3% low and 37% (76 cases); Tauc gap 13% low and 23% (31 cases, and 1 with no value). Over amorphous materials of all sorts, they were 1% high and 2% for 50 bond lengths, and 1% high and 13% for 53 coordination numbers. No formation energy or thermal conductivity was compared.", "properties": {"density": {"bar": "met", "least_change_taken_as_resolved": "12%"}, "Young's modulus": {"bar": "missed, with an error in a change of 21% (23% among films), against a bar of 11% and 64% for predicting no change", "least_change_taken_as_resolved": "26%"}, "refractive index": {"bar": "missed, with an error in a change of 4.1% among films, against a bar of 3.5% and 19% for predicting no change", "least_change_taken_as_resolved": "7%"}, "dielectric constant κ": {"bar": "missed, with an error in a change of 37% (45% among films), against a bar of 15% and 90% for predicting no change", "least_change_taken_as_resolved": "57%"}, "Tauc gap": {"bar": "missed, with an error in a change of 23%, against a bar of 9% and 39% for predicting no change", "least_change_taken_as_resolved": "26%"}, "mean bond length": {"bar": "missed, with an error in a change of 2.7% among films, against a bar of 2% and 22% for predicting no change", "least_change_taken_as_resolved": "4%"}, "mean coordination number": {"bar": "missed, with an error in a change of 13% (15% among films), against a bar of 10% and 69% for predicting no change", "least_change_taken_as_resolved": "17%"}}}, "density_g_per_cm3": {"mean": 7.426, "standard_error": 0.06, "cells": 6}, "youngs_modulus_gpa": {"mean": 124.167, "standard_error": 2.949, "cells": 6}, "refractive_index": {"mean": 2.055, "standard_error": 0.013, "cells": 4}, "static_dielectric_constant": {"mean": 18.386, "standard_error": 0.848, "cells": 4}, "tauc_gap_ev": {"mean": 4.127, "standard_error": 0.084, "cells": 4}, "mean_coordination": {"mean": 5.923, "standard_error": 0.018, "cells": 6}, "mean_bond_length_angstrom": {"mean": 2.216, "standard_error": 0.005, "cells": 6}, "formation_energy_ev_per_atom": {"mean": -3.405, "standard_error": 0.01, "cells": 6}, "reuss_lower_bound_on_youngs_modulus_gpa": 116.561, "neighbours": {"Al": {"N": {"number": 0.617, "median_distance_angstrom": 1.883}, "O": {"number": 3.681, "median_distance_angstrom": 1.784}}, "Hf": {"N": {"number": 0.964, "median_distance_angstrom": 2.12}, "O": {"number": 4.857, "median_distance_angstrom": 2.095}}, "La": {"N": {"number": 0.651, "median_distance_angstrom": 2.666}, "O": {"number": 6.413, "median_distance_angstrom": 2.494}}, "Lu": {"N": {"number": 0.59, "median_distance_angstrom": 2.36}, "O": {"number": 5.667, "median_distance_angstrom": 2.249}}, "N": {"Al": {"number": 0.707, "median_distance_angstrom": 1.883}, "Hf": {"number": 1.976, "median_distance_angstrom": 2.12}, "La": {"number": 1.0, "median_distance_angstrom": 2.666}, "Lu": {"number": 0.561, "median_distance_angstrom": 2.36}}, "O": {"Al": {"number": 0.524, "median_distance_angstrom": 1.784}, "Hf": {"number": 1.236, "median_distance_angstrom": 2.095}, "La": {"number": 1.224, "median_distance_angstrom": 2.494}, "Lu": {"number": 0.67, "median_distance_angstrom": 2.249}}}, "spectrum": {"note": "Near and below the gap it includes the defect states that so fast a quench leaves.", "photon_energy_ev": [3.1, 3.6, 4.1, 4.6, 5.1, 5.6, 6.1, 6.6, 7.1], "epsilon_2": [0.0, 0.0, 0.01, 0.119, 0.696, 1.286, 1.971, 2.808, 3.724]}, "notes_on_the_results": {"remarks": ["HSE06's highest filled and lowest empty levels at Γ, which may be a defect's, lie 4.24, 3.76, 4.26, 4.27 eV apart in the cells. It puts the six levels on each side of the gap 0.96 eV further apart, on average, than r²SCAN does.", "Tauc's line is fitted to the cells' mean r²SCAN spectrum of independent electrons, raised by that much, where α is 30,000 to 200,000 cm⁻¹. α first reaches 10,000 cm⁻¹ at 4.60 eV and 100,000 cm⁻¹ at 5.30 eV.", "The cells' own indices are 2.039, 2.033, 2.057, 2.091, and those cells' mean density is 7.402 g/cm³."]}, "run_times": ["melt and quench on the learned potential PET-MAD-S 1.6 (with VASP's single points, to correct its pressure), 6 runs (99 to 101 atoms): 7,133 to 8,996 s each on 4 vCPUs (AMD EPYC).", "r²SCAN+rVV10 relaxation in VASP, 6 runs (99 to 101 atoms): 2,982 to 6,614 s each on 16 vCPUs (AMD EPYC).", "r²SCAN response to a field in VASP, 4 runs (99 to 101 atoms): 1,639 to 5,977 s each on 16 vCPUs (AMD EPYC, Intel Xeon).", "r²SCAN+rVV10 force constants in VASP, 4 runs (99 to 101 atoms): 990 to 2,693 s each on 16 vCPUs (AMD EPYC).", "r²SCAN+rVV10 elastic constants in VASP, 6 runs (99 to 101 atoms): 1,784 to 3,655 s each on 16 vCPUs (AMD EPYC, Intel Xeon).", "HSE06 levels in VASP, 4 runs (99 to 101 atoms): 401 to 785 s each on 16 vCPUs (AMD EPYC, Intel Xeon).", "r²SCAN optical spectrum in VASP, 4 runs (99 to 101 atoms): 1,084 to 1,479 s each on 16 vCPUs (AMD EPYC, Intel Xeon)."]}